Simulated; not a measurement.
{"formula": "TiTa4Nb", "space_group": "P-3m1", "property": "electric field gradients and quadrupole couplings", "method": {"name": "r²SCAN", "program": "dft", "known_error": "In our tests on 74 crystals, none a known magnet or with a U, 83 quadrupole couplings lay typically 10% from the measured ones, but small ones can be far off, and in four salts with nearly degenerate d orbitals Fe's Mössbauer splittings were mostly 1.6 to 3 times too large."}, "notes": ["The gradients are for atoms at rest. Vzz is the tensor's principal value of largest size. A coupling is the size of eQVzz/h, for the isotope's tabulated quadrupole moment Q (Stone, IAEA, INDC(NDS)-0833, 2021). A site's number counts its element's sites in the structure's order.", "Spin–orbit coupling is left out, which can move the gradients at and beside Ta. In our tests it moved some heavy elements' by next to nothing, and Bi's in Bi₂Se₃ by over half.", "The gradients are those of the magnetic state, whose order, uneven filling of the orbitals or slight distortion can give a site a gradient or an asymmetry that the structure's symmetry forbids. Where it makes a site's atoms differ, the largest is given. An NQR line leaves out the hyperfine field of that order, which would split it."], "caution": "Some of these results are doubtful; see the notes after them.", "values": {"sites": {"Ti": {"Vzz_1e21_V_per_m2": 0.79, "asymmetry": 0.0, "isotope": "49Ti", "quadrupole_coupling_size_MHz": 4.71, "highest_NQR_line_MHz": 1.01}, "Ta1": {"Vzz_1e21_V_per_m2": -3.19, "asymmetry": 0.0, "isotope": "181Ta", "quadrupole_coupling_size_MHz": 245, "highest_NQR_line_MHz": 52.5}, "Ta2": {"Vzz_1e21_V_per_m2": -3.64, "asymmetry": 0.0, "isotope": "181Ta", "quadrupole_coupling_size_MHz": 279, "highest_NQR_line_MHz": 59.9}, "Nb": {"Vzz_1e21_V_per_m2": 0.48, "asymmetry": 0.0, "Vzz_axis": "along c (towards a neighbouring Ti)", "isotope": "93Nb", "quadrupole_coupling_size_MHz": 3.73, "highest_NQR_line_MHz": 0.622}}}, "structure": {"cell": {"a": 4.646, "c": 5.739}, "sites": [["Ti", "1a", 0, 0, 0], ["Ta", "2d", "1/3", "2/3", 0.158], ["Ta", "2d", "1/3", "2/3", 0.6661], ["Nb", "1b", 0, 0, 0.5]], "relaxed_in": "r²SCAN", "starting_structure": "a calculated one from the Alexandria database"}, "ground_state": {"method": "r²SCAN", "program": "dft", "energy_above_hull_meV_per_atom": 40, "magnetic_order": "ferromagnetic", "kind_of_order_is_decided_in_this_method": false}, "notes_on_the_results": {"notes": ["At Nb, a coarser mesh of k-points changes the gradient by 6%.", "By Löwdin's projections, Nb's d orbitals hold 4.46 electrons, and dxy + dx²−y² − (dxz + dyz)/2 − dz² is +0.05, with z along the axis of Vzz. These counts move charge from anions to cations, so they compare only between sites with like neighbours, and to about 0.03 electron. A positive imbalance makes Vzz more positive, but uneven p orbitals, which aren't counted, often outweigh it.", "At Ti, Ta1 and Ta2, a coarser mesh of k-points may change the gradient by up to a quarter, or by 0.04 × 10²¹ V/m² where it is small.", "The remaining notes are on the crystal's structure and ground state.", "The magnetic order is undecided, since the lowest states are too close to rank with confidence. DFT often gives a metal weak moments that the real one lacks, so this one's may not be real."]}, "run_times": {"this_property": ["r²SCAN single point with electric field gradients, 2 runs (6 atoms, spin-polarised): 34 s (2,112 k-points) and 50 s (3,888 k-points) on 16 vCPUs (AMD EPYC).", "r²SCAN single point (6 atoms, 1,080 k-points, spin-polarised): 81 s on 4 vCPUs (AMD EPYC).", "Together these used 28 vCPU-minutes."]}}